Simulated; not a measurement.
{"formula": "Mn3Ir", "space_group": "Pm-3m", "property": "core-level shift in X-ray photoemission", "of": {"line": "Mn 2p", "reference": "ferromagnetic MnP, in space group 62"}, "method": {"name": "r²SCAN without spin–orbit coupling, with a core electron lifted to the Fermi level on one atom in a supercell of 32 atoms, and the valence electrons relaxed (ΔSCF). Our own script subtracts the reference crystal's result", "program": "VASP 6.6.1", "known_error": "Our only tests on magnets were ten lines of Fe, Co, Ni, NiO, Co₃Sn₂S₂, CuBi₂O₄ and VN (to which r²SCAN gives moments), of which divalent Cu's lay 1.5 eV below the measured one, and the others from 0.7 below to 0.4 above, while in ionic oxides without moments most lines were about 1 eV too high."}, "notes": ["A positive shift is a higher binding energy than the reference's. The initial-state part is from the level's depth in the ground state, and the screening part is positive where the hole is screened less well than in the reference. Satellites, vibrations and surfaces are left out.", "The level's depth is from the crystal's own cell, and the screening part from two runs of the supercell with the same settings, with the hole and without. There the hole's atom is a species of its own, and the others may have softer PAW files.", "The reference was calculated at its measured structure.", "The remaining notes are on the crystal's structure and ground state.", "r²SCAN can give a metal moments that are too large, or that the real one lacks, and can choose the wrong order.", "r²SCAN's large moments on Mn made several metals' volumes over 5% too large in our tests."], "caution": "The crystal's structure or ground state is in some doubt; see the notes after the results.", "values": {"binding_energy_from_the_fermi_level_eV": 638.92, "binding_energy_shift_eV": 0.22, "initial_state_part_eV": -0.15, "screening_part_eV": 0.37, "counted_from": "the Fermi level", "reference_counted_from": "the Fermi level"}, "structure": {"cell": {"a": 3.817}, "sites": [["Mn", "3c", 0, 0.5, 0.5], ["Ir", "1a", 0, 0, 0]], "relaxed_in": "r²SCAN", "starting_structure": "a calculated one from the Alexandria database"}, "ground_state": {"method": "r²SCAN", "program": "our DFT code", "energy_above_hull_meV_per_atom": 0, "magnetic_order": "ferrimagnetic"}, "notes_on_the_results": {"notes": ["The spins were started in the crystal's ferrimagnetic order. The calculated moment on Mn, if it is real, would split the line into a multiplet. That is left out, since the level is averaged over both spins, so a spectrum's tallest peak may lie elsewhere. The hole changes its atom's valence moment from 3.6 to 2.7 μB. A real line then has satellites, and this is the energy of its best screened part.", "In the reference, the hole changes its atom's moment from 1.9 to 0.3 μB, which is part of the screening there.", "The remaining notes are on the crystal's structure and ground state.", "A non-collinear magnetic order, of which none was calculated, is likely to be lower.", "In its magnetic order, a distortion strains the crystal by up to 2.2%, which is averaged out in the structure that is given."]}, "run_times": {"this_property": ["VASP, r²SCAN ground state with its core levels, 2 runs (spin-polarised): 4.5 min (8 atoms, 896 k-points) and 4.6 min (4 atoms, 3,718 k-points) on 16 vCPUs.", "VASP, r²SCAN ΔSCF core-level binding energy from a ground state and a core-hole run, 2 runs (32 atoms, spin-polarised): 35 min (75 k-points) and 39 min (4×4×4 k-mesh) on 16 vCPUs.", "Together these used 22 vCPU-hours.", "Its runs, timed or not, include those on its reference."]}}